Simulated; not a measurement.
{"formula": "NaTaF6", "space_group": "Fm-3m", "property": "band gap", "method": {"name": "HSE06, without phonons or spin–orbit coupling, but for the values that name the coupling", "program": "dft", "known_error": "We have no test on such crystals, and in our tests on other compounds of early transition metals HSE06 was usually wider than the measured gap, mostly an edge of absorption, by 0.4 to 1.0 eV."}, "notes": ["The change that spin–orbit coupling makes to the gap is from HSE06 made self-consistent with it."], "structure": {"cell": {"a": 8.352}, "sites": [["Na", "4a", 0, 0, 0], ["Ta", "4b", 0.5, 0.5, 0.5], ["F", "24e", 0.2719, 0, 0]], "relaxed_in": "r²SCAN", "starting_structure": "a calculated one, made by putting other elements into a structure from the Materials Project or the Crystallography Open Database and relaxing it with the learned potential PET-OMat"}, "values": {"band_gap_eV": 8.69, "gap_type": "direct", "valence_top_at": "Γ", "conduction_bottom_at": "Γ", "least_direct_gap_eV": 8.69, "band_gap_with_spin_orbit_eV": 8.54, "least_direct_gap_with_spin_orbit_eV": 8.54}, "ground_state": {"method": "r²SCAN", "program": "dft", "energy_above_hull_meV_per_atom": 0, "band_gap_eV": 7.15, "band_gap_with_spin_orbit_eV": 6.99, "magnetic_order": "none"}, "run_times": {"this_property": ["HSE06 single point, 2 runs (8 atoms): 6 s (3×3×3 k-mesh) and 9 s (4×4×4 k-mesh) on 16 vCPUs (Intel Xeon).", "HSE06+SOC single point (8 atoms, 3×3×3 k-mesh): 15 s on 16 vCPUs (AMD EPYC).", "Together these used 8.0 vCPU-minutes."]}}